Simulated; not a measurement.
{"subject": "Segregation of Mo in place of Ni to the Σ9 (221)[1-10] symmetric tilt boundary of NiAl (CsCl type)", "series": ["Guests in place of Ni at the Σ9 (221)[1-10] symmetric tilt boundary of NiAl (CsCl type), in which the guest changes", "Mo in place of Ni at the grain boundaries of NiAl (CsCl type), in which the boundary changes"], "method": "Plane-wave PAW r²SCAN, at a cutoff of 480 eV, with no spin–orbit coupling, zero-point energy or entropy. The periodic cell has 168 sites and one guest for every 0.74 nm² of the boundary, 8.6 Å from its images. Its size is fixed, and its second boundary, whose atoms are held, is 13.9 Å away. The learned potential PET-MAD proposed forms at the boundary from 48 starts. r²SCAN relaxed 6 of those forms, mostly the likeliest to be lowest. The perfect crystal, in a cell of 128 sites, was searched likewise. Throughout, the perfect crystal included, the guest replaces one Ni atom. It may prefer another sort of site, which isn't compared here. A guest beside a vacancy wasn't tried, and a large one may lie lower there. Relaxations ran to 0.015 eV/Å, looser than the program's default, on 5 k-points with a Gaussian smearing of 0.25 eV. Each energy is a single point on 30 k-points, at a smearing of 0.15 eV, with a search for lower electronic states, extrapolated to no smearing. In those the program solves a few k-points and interpolates to the rest, which isn't its default, and the search's trials take a coarser mesh. The other cells' meshes are about as dense. The other methods are such single points on r²SCAN's lowest structures, scaled to their own volume of NiAl: PBEsol (360 eV, lengths × 0.9993) and RPBE (360 eV, lengths × 1.0186). Neighbours are an element's atoms up to 1.25 times as far as its nearest. A Bader charge is left out where the program warned that the basins are ill-defined. A segregation energy is a form's energy less that of the guest's lowest form in the perfect crystal, so a negative one means that the boundary binds it. The perfect crystal's lowest form was also relaxed in r²SCAN in a cell of 432 sites. That changes its lowest energy by -0.12 eV in r²SCAN, and the segregation energies count from there. PBEsol and RPBE take r²SCAN's change. Whether the guest would dissolve or precipitate isn't tested.", "known_errors": "In our tests on 6 cases in conducting compounds, twice the area moved the lowest segregation energy by 0.03 eV on average (3% of the mean size, and at most 0.05 eV), and the change in the work of separation by 0.02 eV on average (2% of the mean size, and at most 0.03 eV). Harder searches on other potentials found a form over 0.05 eV lower, in the bulk or at the boundary, in 1 of 20 random cases, and on the faces in 1 of 20. The wider cells were of NiAl, RuAl and TiN, the searches were in those, ZrN and TaN, and neither had a silicide or an antisite. ", "lab_check": "Too few measurements could be compared to pass or fail our segregation energies in conducting compounds. Against the only one, a loosely measured free energy in NiAl, r²SCAN bound the guest too strongly, by 438% of the measured size.", "clean_boundary": {"method": "r²SCAN", "crystal": "CsCl type", "sigma": 9, "disorientation_deg": 38.94, "energy_J_m2": 1.198, "excess_volume_A": 0.5, "roomiest_hole_radius_A": 2.11, "roomiest_hole_radius_in_the_bulk_A": 1.6, "repeat_in_coincidence_cells": 1, "found_by": "A search of 5,180 trials on interatomic potentials, ranked by the learned PET-MAD, varied the grains' slide, the boundary's number of atoms and its repeat, at the crystal's composition. r²SCAN relaxed the lowest candidates, and this is the lowest of those that ended soundly, or the simplest that ties with it. Another form lies within 3% of its energy."}, "in_the_perfect_crystal": [{"form": "in place of Ni", "r²SCAN": {"site_without_the_guest": {"neighbours": "8 Al at a mean 2.48 Å and 6 Ni at a mean 2.86 Å", "Voronoi_volume_A3": 11.7}, "guest_to_neighbours_A": {"Al": [2.54, 2.55, 2.55, 2.55, 2.55, 2.55, 2.55, 2.55], "Ni": [2.9, 2.9, 2.9, 2.9, 2.9, 2.9]}, "guest_Voronoi_volume_A3": 12.6, "largest_move_of_the_host_A": 0.07, "guest_Bader_charge_e": -2.76, "guest_Hirshfeld_moment_muB": 0.0}, "PBEsol": {"guest_Hirshfeld_moment_muB": 0.0}, "RPBE": {"guest_Hirshfeld_moment_muB": 0.0}}], "at_the_boundary": [{"form": "in place of Ni, 1.4 Å from the plane", "such_places_per_nm2": 4.06, "r²SCAN": {"site_without_the_guest": {"neighbours": "8 Al at a mean 2.53 Å and 4 Ni at a mean 2.68 Å", "Voronoi_volume_A3": 11.9}, "guest_to_neighbours_A": {"Ni": [2.55, 2.55, 2.89, 2.98, 2.99, 2.99], "Al": [2.56, 2.56, 2.56, 2.62, 2.66, 2.68, 2.71, 2.71]}, "guest_Voronoi_volume_A3": 12.9, "largest_move_of_the_host_A": 0.23, "guest_Bader_charge_e": -1.99, "guest_Hirshfeld_moment_muB": 0.0, "segregation_energy_eV": -0.51}, "PBEsol": {"guest_Hirshfeld_moment_muB": 0.0}, "RPBE": {"guest_Hirshfeld_moment_muB": 0.0}}, {"form": "in place of Ni, 1.6 Å from the plane (the roomiest site)", "such_places_per_nm2": 4.06, "r²SCAN": {"site_without_the_guest": {"neighbours": "8 Al at a mean 2.54 Å and 5 Ni at a mean 2.81 Å", "Voronoi_volume_A3": 12.2}, "guest_to_neighbours_A": {"Ni": [2.54, 2.54, 2.85, 2.9, 2.9], "Al": [2.54, 2.54, 2.54, 2.59, 2.59, 2.63, 2.84, 2.84]}, "guest_Voronoi_volume_A3": 13.0, "largest_move_of_the_host_A": 0.17, "guest_Bader_charge_e": -2.18, "guest_Hirshfeld_moment_muB": 0.0, "segregation_energy_eV": 0.07}}, {"form": "in place of Ni, 2.8 Å from the plane", "such_places_per_nm2": 4.06, "r²SCAN": {"site_without_the_guest": {"neighbours": "7 Al at a mean 2.47 Å and 5 Ni at a mean 2.72 Å", "Voronoi_volume_A3": 11.8}, "guest_to_neighbours_A": {"Ni": [2.37, 2.82, 2.83, 2.94, 2.94], "Al": [2.58, 2.58, 2.58, 2.59, 2.59, 2.61, 2.62]}, "guest_Voronoi_volume_A3": 13.1, "largest_move_of_the_host_A": 0.28, "guest_Bader_charge_e": -2.15, "guest_Hirshfeld_moment_muB": 0.0, "segregation_energy_eV": 0.25}}, {"form": "in place of Ni, 2.7 Å from the plane", "such_places_per_nm2": 4.06, "r²SCAN": {"site_without_the_guest": {"neighbours": "7 Al at a mean 2.46 Å and 5 Ni at a mean 2.71 Å", "Voronoi_volume_A3": 11.7}, "guest_to_neighbours_A": {"Ni": [2.47, 2.71, 2.78, 2.86, 2.86], "Al": [2.52, 2.56, 2.59, 2.59, 2.59, 2.61, 2.61]}, "guest_Voronoi_volume_A3": 13.0, "largest_move_of_the_host_A": 0.17, "guest_Bader_charge_e": -2.12, "guest_Hirshfeld_moment_muB": 0.0, "segregation_energy_eV": 0.42}}, {"form": "in place of Ni, 1.3 Å from the plane", "such_places_per_nm2": 4.06, "r²SCAN": {"site_without_the_guest": {"neighbours": "7 Al at a mean 2.54 Å and 4 Ni at a mean 2.56 Å", "Voronoi_volume_A3": 12.0}, "guest_to_neighbours_A": {"Ni": [2.45, 2.55, 2.61, 2.62], "Al": [2.5, 2.55, 2.69, 2.69, 2.7, 2.73, 2.74]}, "guest_Voronoi_volume_A3": 13.3, "largest_move_of_the_host_A": 0.2, "guest_Hirshfeld_moment_muB": 0.0, "segregation_energy_eV": 0.64}}, {"form": "in place of Ni, 1.4 Å from the plane (the tightest site)", "such_places_per_nm2": 4.06, "r²SCAN": {"site_without_the_guest": {"neighbours": "7 Al at a mean 2.55 Å and 5 Ni at a mean 2.57 Å", "Voronoi_volume_A3": 11.5}, "guest_to_neighbours_A": {"Ni": [2.45, 2.47, 2.57, 2.58, 2.77], "Al": [2.52, 2.52, 2.54, 2.73, 2.76, 2.76, 2.78]}, "guest_Voronoi_volume_A3": 12.5, "largest_move_of_the_host_A": 0.18, "guest_Hirshfeld_moment_muB": 0.0, "segregation_energy_eV": 0.67}}], "lowest_form": {"segregation_energy_eV": {"r²SCAN": -0.51, "PBEsol": -0.47, "RPBE": -0.4}, "agreement": "The methods agree on the sign. In r²SCAN, PBEsol and RPBE the boundary binds the guest. They span 0.11 eV, or 22% of the largest."}, "cohesion": {"method": "The cell is parted at a weak cut, though not the weakest, by 13 Å of vacuum, with a dipole correction, and relaxed. The change in the work of separation is the guest's energy on the faces less that in its lowest form at the boundary (Rice and Wang's measure), so a positive one strengthens it and a negative one embrittles it. This is ideal brittle parting, with no plasticity, and it matters only as far as the guest gathers there. r²SCAN relaxed 7 of the potential's forms on the faces.", "lab_check": "Too few measurements could be compared to pass or fail our changes to cohesion in conducting compounds. r²SCAN had the right sign for 0 of 2 guests that mechanical tests find to strengthen NiAl's boundaries, or for 2 of 2 with the guest left where the cut finds it. No other compound was checked.", "with_the_guest_in_its_lowest_form_on_or_just_under_either_face": {"form": "1.9 Å beneath the outermost plane of a face that ends in Ni, with one Ni site left empty 2.8 Å away", "r²SCAN": {"site_without_the_guest": {"neighbours": "4 Al at a mean 2.38 Å and 3 Ni at a mean 2.57 Å"}, "guest_off_that_site_A": 2.8, "guest_to_neighbours_A": {"Ni": [2.25, 2.44, 2.57, 2.69, 2.81], "Al": [2.59, 2.59, 2.64, 2.66, 2.66, 3.07]}, "guest_Voronoi_volume_A3": 12.7, "largest_move_of_the_host_A": 1.52, "guest_Hirshfeld_moment_muB": 0.0, "change_in_work_function_eV": -0.08}, "PBEsol": {"guest_Hirshfeld_moment_muB": 0.0}, "RPBE": {"guest_Hirshfeld_moment_muB": 0.0}}, "with_the_guest_left_where_that_cut_finds_it": {"form": "in place of Ni, 0.4 Å beyond the outermost plane of a face that ends in Ni", "r²SCAN": {"site_without_the_guest": {"neighbours": "4 Al at a mean 2.38 Å and 3 Ni at a mean 2.57 Å"}, "guest_off_that_site_A": 0.4, "guest_to_neighbours_A": {"Ni": [2.51, 2.51, 2.94], "Al": [2.53, 2.62, 2.62, 2.66]}, "largest_move_of_the_host_A": 0.07, "guest_Bader_charge_e": -0.88, "guest_Hirshfeld_moment_muB": 1.48, "change_in_work_function_eV": -0.25, "segregation_energy_eV": -0.17}, "PBEsol": {"guest_Hirshfeld_moment_muB": 0.35}, "RPBE": {"guest_Hirshfeld_moment_muB": 1.05}, "change_in_work_of_separation_eV_per_guest": {"r²SCAN": 0.34, "PBEsol": 0.53, "RPBE": 0.6}}}, "structure": {"about": "The lowest form at the boundary, relaxed in r²SCAN, in Å, from the guest outwards. The boundary is normal to z.", "cell": [[6.075, 6.075, 0.0], [-6.075, 6.075, 0.0], [0.0, 0.0, 27.729]], "atoms": "Mo 0.00 0.00 0.00; Ni 2.04 -1.51 -0.26; Ni -2.05 -1.51 -0.26; Al -2.07 1.29 0.77; Al 2.07 1.29 0.77; Al 0.00 -1.68 -1.93; Al 0.00 -2.19 1.43; Al 0.00 0.58 2.59; Al 0.00 2.40 -1.19; Al -2.04 0.34 -1.74; Al 2.04 0.34 -1.74; Ni 0.00 2.61 1.26; Ni 0.00 0.72 -2.89; Ni -1.96 -0.82 2.10; Ni 1.97 -0.82 2.10; Ni 4.05 0.18 -0.16; Ni -4.05 0.18 -0.16; Ni 2.05 1.99 3.04; Ni -2.05 1.99 3.05; Ni 0.00 -1.45 3.98; Ni -2.02 -3.54 1.21; Ni 2.02 -3.54 1.21; Al 2.02 -3.68 -1.25; Al -2.02 -3.68 -1.25; Ni -2.03 2.34 -3.11; Ni 2.03 2.34 -3.11; Ni 0.00 -1.34 -4.34; Ni 0.00 4.62 -0.24; Al -4.03 -2.03 1.28; Al 4.03 -2.03 1.28; Al -4.06 -1.64 -1.82; Al 4.06 -1.64 -1.82; Al -4.05 0.51 2.51; Al 4.05 0.51 2.51; Al 0.00 3.27 3.56; Ni 0.00 -3.76 -3.11; Al -2.02 -0.09 4.45; Al 2.03 -0.09 4.45; Al 2.00 -2.80 3.51; Al -2.00 -2.80 3.51; Al -2.02 0.12 -4.50; Al 2.03 0.12 -4.50; Al 0.00 -4.94 0.76; Ni -4.04 0.71 -2.92; Ni 4.04 0.71 -2.92; Al -2.02 -2.66 -3.79; Al 2.02 -2.66 -3.79; Al 0.00 3.41 -3.75; Ni 0.00 1.25 4.94; Ni 0.00 -4.16 3.02; Ni 0.00 1.38 -5.22; Ni 0.00 5.17 2.13; Ni -4.01 -1.46 3.90; Ni 4.01 -1.46 3.90; Al 0.00 -5.77 -1.77; Ni -4.05 -1.35 -4.31; Ni 4.05 -1.35 -4.31; Al -2.03 2.60 5.41; Al 2.03 2.60 5.41; Al 0.00 -0.80 6.35; Al 0.00 -3.50 5.40; Ni -4.05 1.24 4.90; Ni 4.06 1.24 4.90; Al 0.00 -3.34 -5.64; Al -2.02 2.74 -5.62; Al 2.02 2.74 -5.62; Ni 2.02 -2.14 5.88; Ni -2.02 -2.14 5.88; Al 0.00 -0.59 -6.62; Ni -2.02 -1.91 -6.10; Ni 2.03 -1.91 -6.10; Ni -4.06 1.38 -5.24; Ni 4.06 1.38 -5.24; Ni 0.00 3.93 5.92; Ni 2.03 0.56 6.86; Ni -2.03 0.56 6.86; Ni -2.03 0.76 -7.03; Ni 2.03 0.76 -7.03; Ni 0.00 4.16 -6.10; Al 0.00 5.94 4.45; Al 0.00 -5.96 -4.52; Al 0.00 1.90 7.30; Al -4.05 -0.80 6.32; Al 4.05 -0.80 6.32; Al -4.05 -0.60 -6.61; Al 4.05 -0.60 -6.61; Al 0.00 2.11 -7.55; Ni 0.00 -2.86 7.79; Ni 0.00 -2.62 -8.01; Al -4.05 1.90 7.27; Al 4.05 1.90 7.28; Al -2.02 -1.44 8.27; Al 2.03 -1.44 8.27; Ni 0.00 -0.09 8.66; Ni -2.03 3.22 7.80; Ni 2.03 3.22 7.80; Al -2.02 -3.96 -7.55; Al 2.03 -3.96 -7.55; Ni 0.00 -5.53 6.85; Al -2.02 -1.26 -8.48; Al 2.03 -1.26 -8.48; Ni 0.00 -5.33 -7.04; Ni -2.02 3.45 -8.00; Ni 2.03 3.45 -8.00; Ni 0.00 0.10 -8.99; Al 0.00 4.63 8.28; Ni -4.05 -0.08 8.64; Ni 4.05 -0.09 8.64; Al -2.02 1.17 9.37; Al 2.03 1.17 9.37; Al 0.00 4.81 -8.48; Al -2.02 1.43 -9.44; Al 2.03 1.43 -9.44; Ni -4.05 0.09 -8.98; Ni 4.05 0.09 -8.98; Ni 0.00 2.64 9.59; Ni 0.00 2.79 -9.95; Al 0.00 -2.13 10.13; Ni -2.02 -3.44 9.58; Ni 2.03 -3.44 9.58; Al 0.00 -4.65 -9.44; Al 0.00 -1.92 -10.36; Al 0.00 -4.91 9.37; Ni -2.02 -3.28 -9.95; Ni 2.03 -3.28 -9.95; Ni 0.00 0.55 10.96; Ni -2.02 -1.05 10.79; Ni 2.03 -1.05 10.79; Al -2.02 3.95 10.13; Al 2.03 3.95 10.13; Ni -2.02 -0.63 -10.86; Ni 2.03 -0.63 -10.86; Al -4.05 -1.92 -10.35; Al 4.05 -1.92 -10.35; Al 0.00 0.82 -11.38; Ni -4.05 0.55 10.96; Ni 4.05 0.55 10.96; Ni 0.00 5.03 10.79; Al -4.05 0.82 -11.38; Al 4.05 0.82 -11.38; Ni -2.02 2.22 -11.73; Ni 2.03 2.22 -11.73; Ni 0.00 5.44 -10.86; Al -2.02 0.99 12.11; Al 2.03 0.99 12.11; Ni 0.00 -3.85 -11.73; Al 0.00 2.93 12.07; Al -2.02 -3.15 12.07; Al 2.03 -3.15 12.07; Ni 0.00 -1.22 -12.65; Al 0.00 -1.12 12.66; Al -2.02 -2.69 -12.63; Al 2.03 -2.69 -12.64; Al 0.00 3.38 -12.63; Al 0.00 -5.09 12.11; Al -2.02 0.15 -13.11; Al 2.03 0.15 -13.11; Ni -4.05 -1.22 -12.65; Ni 4.05 -1.22 -12.65; Al -4.05 -1.12 12.66; Al 4.05 -1.12 12.66; Ni 0.00 1.11 13.69; Ni 0.00 -3.31 13.63; Ni -2.02 2.77 13.63; Ni 2.03 2.77 13.63; Ni -4.05 1.11 13.69; Ni 4.05 1.11 13.69; Al 0.00 -5.93 -13.11"}, "run_times": ["relaxations with the learned potential PET-MAD, which propose the guest's sites, 3 runs (128 to 168 atoms): 62 to 206 s each on 16 vCPUs (AMD EPYC, Intel Xeon).", "r²SCAN relaxation, 11 runs (128 to 168 atoms): 86 to 878 s each on 8 vCPUs (AMD EPYC, AMD EPYC 9755, Intel Xeon).", "r²SCAN single point, with a search for lower electronic states, in the DFT code, 2 runs (128 atoms): 30 to 32 s each on one H200.", "r²SCAN single point, with a search for lower electronic states, in the DFT code, 8 runs (128 to 432 atoms): 40 to 182 s each on one H100.", "PBEsol stresses of the perfect crystal, for its lattice, in the DFT code (2 atoms): 5 s on 16 vCPUs (AMD EPYC).", "PBEsol single point, with a search for lower electronic states, in the DFT code, 3 runs (128 to 168 atoms): 20 to 27 s each on one H200.", "PBEsol single point, with a search for lower electronic states, in the DFT code, 2 runs (128 to 168 atoms): 56 to 258 s each on 16 vCPUs (AMD EPYC).", "RPBE stresses of the perfect crystal, for its lattice, in the DFT code (2 atoms): 7 s on 16 vCPUs (AMD EPYC).", "RPBE single point, with a search for lower electronic states, in the DFT code, 2 runs (128 to 168 atoms): 24 to 25 s each on one H200.", "RPBE single point, with a search for lower electronic states, in the DFT code, 2 runs (128 to 168 atoms): 88 to 278 s each on 16 vCPUs (AMD EPYC).", "r²SCAN single point, with a search for lower electronic states, in the DFT code, 7 runs (168 atoms): 582 to 3,897 s each on 16 vCPUs (AMD EPYC, AMD EPYC 9755, Intel Xeon).", "r²SCAN relaxation (168 atoms): 17 s on one H200.", "r²SCAN relaxation, 6 runs (168 atoms): 211 to 311 s each on 16 vCPUs (AMD EPYC, Intel Xeon).", "r²SCAN relaxation, 4 runs (168 to 432 atoms): 15 to 27 s each on one H100.", "r²SCAN single point, with a search for lower electronic states, in the DFT code, in which at least one calculation stopped for want of memory (168 atoms): 1,126 s on 16 vCPUs (AMD EPYC).", "PBEsol single point, with a search for lower electronic states, in the DFT code, 2 runs (168 atoms): 28 to 37 s each on one H100.", "RPBE single point, with a search for lower electronic states, in the DFT code, 3 runs (168 atoms): 28 to 31 s each on one H100."]}